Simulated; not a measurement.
{"series": "The resistivity of foreign atoms on the Al site 2d of Pt2Al3", "what_changes": "the foreign element", "about": "These values are gathered from the members' own records, and the series may have further members that aren't given here. A pair of members is compared in the methods that have both. The methods disagree on it if two put it in opposite orders, each by more than any stated margin, and it's otherwise too close to tell if one is within that margin. Signs are counted likewise. A percentage is null where the mean size is within the margin. Agreement between methods doesn't show that they're right.", "quantities": [{"quantity": "the added resistivity in the dilute limit, in µΩ·cm per at.%, as a mean over directions", "methods_and_checks": ["The cold residual resistivity of a lone relaxed defect, by plane-wave PAW DFT, with no spin–orbit coupling. This method passed its lab check on elemental metals. The main method differed from the measured residual resistivities of 67 solutes and vacancies, in 12 elemental metals, by 30% on average, where our limit for passing is 35%. The 6 vacancies were off by a factor of 1.6 on average (5 too high), and the 12 solutes in cobalt by a factor of 1.6 on average (11 too low). The worst was a magnetic solute, too low by a factor of 4.9 in r²SCAN, but within a quarter in three other functionals. The main method differed from 6 less certain values, among them Ru's only two, by a factor of 2.3 on average. We found no measurement for Rh, Ir or a compound."], "members": [{"member": "C bound to a vacancy on the Al site 2d", "note": "In r²SCAN it's only metastable, since the same atoms are 0.48 eV lower as a pair: C at a vacancy of Pt, near Pt on the Al site 2d.", "r²SCAN": 18.5, "PBEsol": 17.7, "RPBE": 18.4, "LAK": 19.2}, {"member": "O bound to a vacancy on the Al site 2d", "note": "In r²SCAN it's only metastable, since the same atoms are 0.71 eV lower as a pair: O at a vacancy of Pt, near Pt on the Al site 2d.", "r²SCAN": 31.5, "PBEsol": 30.6, "RPBE": 30.8, "LAK": 32.2}, {"member": "Cl bound to a vacancy on the Al site 2d", "r²SCAN": 34.3, "PBEsol": 32.7, "RPBE": 33.4, "LAK": 35.3}], "agreement": {"margin": 0.1, "all methods": {"on_each_member's_sign": {"agree": 3, "disagree": 0}, "on_each_pair's_order": {"agree": 3, "disagree": 0}}, "PBEsol against r²SCAN": {"on_each_member's_sign": {"agree": 3, "disagree": 0}, "on_each_pair's_order": {"agree": 3, "disagree": 0}, "mean_difference": -1.1, "mean_absolute_difference_as_percent_of_the_mean_size": 3.9, "mean_absolute_difference_in_changes_between_members_as_percent_of_their_mean_size": 5.1}, "RPBE against r²SCAN": {"on_each_member's_sign": {"agree": 3, "disagree": 0}, "on_each_pair's_order": {"agree": 3, "disagree": 0}, "mean_difference": -0.567, "mean_absolute_difference_as_percent_of_the_mean_size": 2.0, "mean_absolute_difference_in_changes_between_members_as_percent_of_their_mean_size": 5.1}, "LAK against r²SCAN": {"on_each_member's_sign": {"agree": 3, "disagree": 0}, "on_each_pair's_order": {"agree": 3, "disagree": 0}, "mean_difference": 0.8, "mean_absolute_difference_as_percent_of_the_mean_size": 2.8, "mean_absolute_difference_in_changes_between_members_as_percent_of_their_mean_size": 1.9}}}]}